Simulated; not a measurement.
{"material": "amorphous MgAl₂O₄", "defect": "interstitial Cl", "method": "These results are calculated by density functional theory, in the hybrid HSE06 unless a key names another functional. The film is modelled by 6 periodic cells, with no surface, which were chosen from 8 for a low energy and a wide gap. First the learned potential PET-MAD-S 1.6 quenched them from the melt at about 60 K/ps, with springs to keep hot anions from pairing. r²SCAN then aged each by keeping whichever of over 100 local disturbances lowered it, and r²SCAN+rVV10 relaxed it to zero stress. Plain r²SCAN then relaxed its atoms once more. Each site is a random hollow of a cell. The film only relaxes about the defect, and isn't melted or annealed with it, so an impurity that was there during growth may be bonded otherwise. The search can move the defect by a bond or more, and to another place at each charge. Our plane-wave PAW DFT code relaxed each charge at fixed volume and spin, first in r²SCAN (500 eV) from distorted starts and from the neighbouring charges' structures, and then in HSE06 (450 eV) from the best of those, at the k-point (¼, ¼, ¼), with Γ too for the band edges. Spin–orbit coupling and zero-point motion are left out. Charged cells have Kumagai and Oba's correction, and vertical levels that of Gake et al., both in our own code, with the film's dielectric constants from perturbation theory in r²SCAN, at Γ in one to three of its cells.", "known_error": "In our tests, mostly on vacancies, H and main-group guests in oxides and nitrides, a site's thermodynamic level in HSE06 moved by 0.05 eV in VASP at the same structures (root mean square), by 0.2 in a cell four times as large, and by 0.2 with 60% more starts, which moved a mean of six sites by 0.1. Most hardly moved, and a few by 1 eV or more. Those starts moved HSE06's vertical levels by 0.4 eV, and formation energies in both HSE06 and r²SCAN by 0.2, apart from two sites in Si₃N₄. Where we compared them, HSE06's gaps of such cells lay from about 1.5 eV under measured ones (SiO₂ and AlN) to about 1 over (Nb₂O₅), so whether a level near an edge is in a real film's gap isn't settled.", "check_against_measurements": "In HSE06, eleven vertical levels in amorphous oxides were 0.9 eV from measured absorption, photoemission and detrapping energies (root mean square), which misses our bar of 0.6, though an absorption also has the attraction that these leave out. The error in a change was 1.2 eV, against 2.1 for predicting none. HSE06's thermodynamic levels in two silicate glasses failed against redox potentials in melts: under 80% of pairs were in order, and changes were worse than predicting none. A melt compensates each charge and these cells don't, and the errors follow the defect's charge, by about 1 eV for each unit.", "definitions": "A level is the Fermi level at which two relaxed charges are equal in energy, whatever barrier lies between them. A vertical level keeps the atoms of its first charge, and has no attraction between electron and hole. Each method's edges are its own highest filled and lowest empty levels of the same cell with nothing added. They can be tail states, and they and the film's own traps can lie on the miscoordinated atoms that a fast quench leaves. U is the level at which a charge gains an electron less that at which it loses one. It is given only at sites where every carrier is on or beside the defect, so its mean needn't be the difference of the mean levels. A carrier counts as spread if under about half of it lies in a sphere of 15 atoms' volume. So small a cell can't hold a shallow, hydrogen-like state. A state with no unpaired electron is spin-restricted. Each method has its own state of each charge, which is the lowest that it found, except that one with a spread carrier has to be 0.7 eV lower to count, and one with a carrier trapped elsewhere 0.5 eV. Charges that weren't tried can be lower, as the film itself can trap further carriers. A bond is any contact within 0.45 Å of the covalent radii's sum that no third atom bridges at over 80°. Formation energies have the Fermi level at the method's own valence edge, and exchange atoms with Cl₂ molecules. They leave out what the glass itself gained, where undoing the defect shows a gain. An atom's spin or share is that in its Voronoi cell.", "charges_tried": ["+1", "0", "−1"], "site": "4 of 6", "place_angstrom": [7.53, 3.59, 10.06], "the_host_cells_atoms_by_number_of_bonds_in_r2scan": {"Al": {"4": 17, "5": 12, "6": 1}, "Mg": {"4": 2, "5": 10, "6": 3}, "O": {"3": 31, "4": 28, "5": 1}}, "structure_before_relaxing_made_from_the_r2scan_host": {"lattice_angstrom": [[10.444, 0.222, -0.094], [0.224, 10.214, -0.147], [-0.093, -0.145, 10.696]], "positions_angstrom": {"Al1": [1.56, 7.45, 5.1], "Al2": [9.04, 6.85, 1.68], "Al3": [9.81, 1.46, 1.77], "Al4": [3.2, 3.42, 0.84], "Al5": [8.44, 3.86, 2.87], "Al6": [8.09, 1.88, 8.45], "Al7": [9.81, 1.36, 4.62], "Al8": [7.35, 6.23, 4.12], "Al9": [9.14, 6.56, 6.67], "Al10": [1.12, 4.91, 5.64], "Al11": [6.88, 1.6, 2.47], "Al12": [9.56, 4.02, 7.74], "Al13": [4.34, 8.57, 5.95], "Al14": [4.89, 1.39, 5.29], "Al15": [9.99, 6.61, 9.59], "Al16": [1.63, 2.19, 6.66], "Al17": [5.8, 3.65, 0.7], "Al18": [0.41, 9.26, 9.66], "Al19": [5.21, 4.76, 3.37], "Al20": [2.48, 5.48, 3.13], "Al21": [4.63, 5.59, 9.39], "Al22": [2.87, 0.14, 8.32], "Al23": [5.43, 0.89, 10.17], "Al24": [9.54, 8.55, 4.09], "Al25": [2.09, 7.3, 8.08], "Al26": [6.61, 6.91, 7.16], "Al27": [8.11, 9.04, 8.88], "Al28": [4.19, 0.54, 2.51], "Al29": [6.11, 6.61, 1.08], "Al30": [0.45, 1.93, 9.69], "Mg31": [7.06, 9.34, 1.25], "Mg32": [1.3, 8.36, 2.09], "Mg33": [10.09, 9.68, 6.64], "Mg34": [7.19, 3.07, 5.45], "Mg35": [5.02, 8.3, 9.54], "Mg36": [2.17, 4.36, 9.06], "Mg37": [2.09, 2.47, 3.36], "Mg38": [4.05, 5.4, 6.24], "Mg39": [6.93, 9.64, 4.4], "Mg40": [0.44, 4.18, 1.06], "Mg41": [4.25, 7.99, 2.67], "Mg42": [4.82, 2.73, 8.03], "Mg43": [2.34, 0.21, 0.55], "Mg44": [2.3, 10.03, 4.06], "Mg45": [2.82, 6.97, 0.18], "O46": [9.09, 5.72, 8.35], "O47": [3.42, 5.05, -0.1], "O48": [1.19, 6.08, 9.14], "O49": [3.03, 9.58, 2.22], "O50": [10.14, 7.71, 5.7], "O51": [7.15, 3.19, 1.75], "O52": [6.05, 5.21, 0.01], "O53": [2.13, 6.29, 6.5], "O54": [0.07, 0.75, 0.32], "O55": [0.87, 3.11, 7.97], "O56": [8.77, 2.72, 4.21], "O57": [1.8, 3.33, 5.32], "O58": [7.84, 7.93, 4.11], "O59": [1.18, 5.92, 4.21], "O60": [5.8, 6.38, 2.85], "O61": [5.37, 2.8, 6.18], "O62": [1.35, 0.5, 9.12], "O63": [10.02, 5.01, 6.24], "O64": [6.7, 9.49, 9.87], "O65": [6.29, 1.48, 4.11], "O66": [3.06, 1.74, 1.6], "O67": [0.76, 8.47, 8.05], "O68": [2.63, 6.87, 2.15], "O69": [5.97, 6.66, 8.73], "O70": [1.65, 8.66, 0.1], "O71": [5.64, 9.43, 2.85], "O72": [3.16, 1.57, 7.33], "O73": [8.26, 0.61, 2.05], "O74": [6.42, 1.73, 8.91], "O75": [8.63, 5.62, 2.92], "O76": [0.89, 8.78, 4.16], "O77": [5.43, 9.94, 5.75], "O78": [9.87, 8.18, 2.36], "O79": [3.94, -0.04, 9.73], "O80": [4.83, 7.7, 0.66], "O81": [3.22, 8.86, 7.28], "O82": [6.76, 4.44, 4.1], "O83": [4.64, 3.85, 2.01], "O84": [7.59, 6.01, 5.95], "O85": [9.02, 10.15, 4.85], "O86": [0.5, 1.07, 3.29], "O87": [0.56, 0.92, 6.05], "O88": [10.03, 6.04, 0.49], "O89": [8.81, 0.24, 8.41], "O90": [9.7, 3.21, 1.79], "O91": [2.01, 4.08, 2.23], "O92": [7.96, 8.05, 7.43], "O93": [8.31, 2.92, 7.04], "O94": [5.66, 0.99, 1.31], "O95": [7.58, 7.48, 1.01], "O96": [4.03, 4.53, 8.05], "O97": [3.52, 1.23, 4.17], "O98": [3.22, 8.22, 4.66], "O99": [5.18, 7.06, 6.16], "O100": [3.52, 7.06, 9.07], "O101": [1.53, 3.05, 10.5], "O102": [9.43, 8.31, 9.82], "O103": [4.6, 2.6, 10.32], "O104": [3.79, 5.1, 4.29], "O105": [9.31, 2.89, 9.31], "Cl106": [7.53, 3.59, 10.06]}}, "gap_in_hse06_ev": 5.07, "gap_in_r2scan_ev": 3.99, "levels": [{"charges": "+1/0", "above_valence_edge_in_hse06_ev": 1.76, "below_conduction_edge_in_hse06_ev": 3.31, "above_valence_edge_in_r2scan_ev": 0.75}, {"charges": "0/−1", "above_valence_edge_in_hse06_ev": 0.82, "below_conduction_edge_in_hse06_ev": 4.25, "above_valence_edge_in_r2scan_ev": 0.11}, {"charges": "+1/−1", "above_valence_edge_in_hse06_ev": 1.29, "below_conduction_edge_in_hse06_ev": 3.78, "above_valence_edge_in_r2scan_ev": 0.43}], "vertical_levels": [{"from_charge": "+1", "to_charge": "0", "above_valence_edge_in_hse06_ev": 5.33, "below_conduction_edge_in_hse06_ev": -0.26, "notes_on_hse06": ["Here it lies within the conduction band."]}, {"from_charge": "0", "to_charge": "−1", "above_valence_edge_in_hse06_ev": 3.27, "below_conduction_edge_in_hse06_ev": 1.8}], "u_by_charge_in_hse06_ev": {"0": -0.94}, "states_in_hse06": [{"charge": "+1", "unpaired_electrons": 0, "carriers": "on or beside the defect", "lowest_of_the_charges_tried_at_fermi_levels": "below 1.29 eV", "formation_energy_in_hse06_ev": 0.06, "formation_energy_in_r2scan_ev": 0.63, "correction_included_in_hse06_ev": 0.39, "bonds_of_the_added_Cl": "O at 1.69 Å", "new_bonds_between_anions": ["O52–Cl106 at 1.69 Å"], "other_minima": [{"uncorrected_energy_over_this_in_hse06_ev": 0.24, "unpaired_electrons": 0}], "unpaired_electrons_tried_in_either_method": [0, 2], "starts": {"HSE06": 2, "r²SCAN": 28}, "largest_force_ev_per_angstrom": 0.012, "relaxed_positions_of_atoms_that_moved_over_0.15_angstrom": {"Al2": [9.03, 6.66, 1.82], "Al5": [8.51, 3.72, 2.93], "Al8": [7.26, 6.2, 4.31], "Al11": [6.79, 1.22, 2.67], "Al13": [4.28, 8.43, 5.99], "Al17": [5.79, 3.18, 0.98], "Al21": [4.43, 5.64, 9.17], "Mg31": [8.2, 9.11, 0.97], "Mg35": [5.12, 8.25, 9.68], "Mg38": [4.54, 4.84, 6.04], "Mg39": [6.91, 9.6, 4.57], "O51": [7.03, 3.04, 2.27], "O52": [6.24, 4.92, 0.37], "O56": [8.87, 2.79, 4.36], "O65": [6.43, 1.43, 4.42], "O67": [0.62, 8.41, 8.16], "O69": [5.98, 6.46, 8.86], "O71": [5.82, 9.82, 2.8], "O74": [6.4, 1.6, 8.81], "O75": [8.5, 5.49, 3.06], "O78": [9.68, 8.2, 2.32], "O81": [3.04, 8.84, 7.2], "O82": [6.36, 4.61, 4.54], "O84": [7.67, 6.02, 6.1], "O88": [10.14, 6.1, 0.59], "O94": [5.68, 1.32, 1.22], "O95": [7.65, 7.25, 0.96], "O96": [3.92, 4.51, 7.93], "O102": [9.35, 8.44, 9.98], "Cl106": [7.56, 4.22, 10.31]}}, {"charge": "0", "unpaired_electrons": 1, "carriers": "on or beside the defect", "formation_energy_in_hse06_ev": 1.82, "formation_energy_in_r2scan_ev": 1.38, "bonds_of_the_added_Cl": "Al at 2.41 Å", "atoms_with_most_spin": [{"atom": "Cl106", "spin": 0.51}, {"atom": "O52", "spin": 0.35, "from_the_added_atom_angstrom": 2.3, "bonds": "Al at 1.77, Al at 1.78, Al at 1.94 Å"}], "unpaired_electrons_tried_in_either_method": [1], "starts": {"HSE06": 2, "r²SCAN": 24}, "largest_force_ev_per_angstrom": 0.041, "relaxed_positions_of_atoms_that_moved_over_0.15_angstrom": {"Al12": [9.62, 4.05, 7.52], "Al29": [6.05, 6.73, 1.18], "Al30": [0.44, 1.8, 9.91], "Mg43": [2.49, 0.1, 0.51], "O46": [9.26, 5.75, 8.22], "O52": [5.84, 5.32, 0.14], "O55": [1.03, 3.58, 7.53], "O57": [1.8, 3.29, 5.12], "O63": [9.85, 5.03, 5.97], "O74": [6.44, 1.6, 8.77], "O105": [9.56, 2.79, 9.0], "Cl106": [7.54, 4.17, 9.91]}}, {"charge": "−1", "unpaired_electrons": 0, "lowest_of_the_charges_tried_at_fermi_levels": "above 1.29 eV", "formation_energy_in_hse06_ev": 2.64, "formation_energy_in_r2scan_ev": 1.49, "correction_included_in_hse06_ev": -0.13, "bonds_of_the_added_Cl": "Al at 2.27, Al at 2.61, Al at 2.63 Å", "other_minima": [{"uncorrected_energy_over_this_in_hse06_ev": 0.11, "unpaired_electrons": 0}], "unpaired_electrons_tried_in_either_method": [0], "starts": {"HSE06": 2, "r²SCAN": 18}, "largest_force_ev_per_angstrom": 0.012, "relaxed_positions_of_atoms_that_moved_over_0.15_angstrom": {"Al6": [7.78, 1.75, 8.23], "Al7": [9.99, 1.44, 4.59], "Al10": [1.03, 4.54, 5.54], "Al12": [9.39, 4.06, 7.53], "Al25": [2.15, 7.45, 8.11], "Mg34": [7.11, 2.99, 5.35], "Mg36": [2.27, 4.49, 8.85], "Mg37": [1.94, 2.34, 3.16], "Mg38": [3.8, 5.34, 6.34], "Mg42": [4.73, 2.74, 7.92], "Mg43": [2.48, 0.1, 0.52], "O53": [2.25, 6.62, 6.57], "O54": [-0.17, 0.79, 0.16], "O55": [2.1, 4.01, 6.84], "O57": [1.06, 2.88, 4.9], "O59": [1.24, 5.79, 4.32], "O62": [1.49, 0.44, 9.34], "O63": [9.91, 5.0, 6.12], "O69": [6.04, 6.75, 8.82], "O74": [6.15, 1.53, 8.66], "O81": [3.32, 8.93, 7.36], "O86": [0.46, 0.88, 3.14], "O87": [0.73, 0.72, 6.01], "O89": [8.69, 0.26, 8.27], "O93": [8.12, 2.95, 7.03], "O96": [4.32, 4.61, 8.12], "O101": [1.48, 3.12, 10.35], "O105": [10.69, 2.83, 7.92], "Cl106": [8.56, 3.16, 9.84]}}]}